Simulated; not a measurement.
{"formula": "Rb2WBr6", "space_group": "C2/m", "property": "Bader charges", "method": {"name": "r²SCAN+U+rVV10 (U = 3 eV on W), with Bader's analysis of the density", "program": "our DFT code", "known_error": "In our tests on over 100 crystals, our DFT code's and VASP's mean charges of an element differed by 0.01 e in the median, and by about 0.3 e at most, in perchlorates, where our DFT code's match a calculation with all the electrons."}, "notes": ["A Bader charge is not an oxidation state: in a salt it's usually smaller, and in an alloy it also counts how the atoms share the space.", "Our own script averages the atoms' charges, and gives any maximum of the density on a bond between two like atoms of a non-metal or metalloid to those atoms.", "The values leave out spin–orbit coupling.", "The remaining notes are on the crystal's structure and ground state.", "The magnetic orders were compared without spin–orbit coupling, which is strong on W, and can change which is lowest.", "r²SCAN+U+rVV10 can choose the wrong magnetic order, or give one to a crystal that really has none.", "With a U, an order of the d orbitals can distort a crystal far more than it really does."], "caution": "The crystal's structure or ground state is in some doubt; see the notes after the results.", "values": {"mean_charges_e": {"Rb": 0.87, "W": 1.84, "Br": -0.6}, "mean_basin_volumes_Å3": {"Rb": 28.4, "W": 14.3, "Br": 35.9}}, "structure": {"cell": {"a": 12.842, "b": 7.371, "c": 7.375, "beta": 124.73}, "sites": [["Rb", "4i", 0.2499, 0, 0.7493], ["W", "2a", 0, 0, 0], ["Br", "4i", 0.2426, 0, 0.2425], ["Br", "8j", 0.0002, 0.2444, 0.7558]], "relaxed_in": "r²SCAN+U+rVV10 (U = 3 eV on W)", "starting_structure": "a measured one from the Crystallography Open Database"}, "ground_state": {"method": "r²SCAN+U+rVV10", "program": "our DFT code", "energy_above_hull_meV_per_atom": 0, "magnetic_order": "antiferromagnetic"}, "notes_on_the_results": {"notes": ["The remaining notes are on the crystal's structure and ground state.", "The crystal's structure is within 0.1 Å of space group Fm-3m.", "The crystal's relaxation began in space group Fm-3m with 9 atoms in the primitive cell, and didn't keep that symmetry.", "The gap in r²SCAN+U+rVV10 may be too narrow, but a U on Mo or W can also open a gap in a crystal that is really a metal."]}, "run_times": {"this_property": ["Our DFT code, r²SCAN+U+rVV10 single point with Bader charges (18 atoms, 64 k-points, spin-polarised): 33 s on 16 vCPUs (AMD EPYC)."]}}